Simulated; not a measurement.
{"title": "Electromigration barriers: the Si adatom on HfSi(001)", "crystal": {"formula": "HfSi", "structure": "FeB type", "space group": "Pnma (62)", "r²SCAN conventional cell's edges in Å, and its angles": [6.868, 3.771, 5.226, 90.0, 90.0, 90.0]}, "face": "An ideal cut, bare and relaxed, with no search for a reconstruction or segregation. It has Hf and Si outermost. Of this plane's 2 ideal cuts it's the lowest in r²SCAN, at the exact composition. Those cuts are all between whole layers. A face with only part of its top layer wasn't among them, and can be lower.", "method": "Plane-wave PAW DFT, in a periodic slab of 64 atoms, 9.1 Å thick, with its lowest layers held, about 15 Å of vacuum and a dipole correction, at the perfect crystal's lattice at 0 K, with no spin–orbit coupling or zero-point energy. The learned potential PET-MAD proposed the starting structures, and gives none of the values. Structures and vibrations are r²SCAN's, without spin, with 0.25 eV of Gaussian smearing and k-points about 0.23 Å⁻¹ apart. Energies are single points on an interpolated mesh that is twice as fine, extrapolated from 0.15 eV of smearing to none, each with a search for lower electronic and magnetic states at 0.31 Å⁻¹. PBEsol and RPBE take those structures, scaled to their own volumes of the crystal. The smooth cutoff's middle is 360 eV in r²SCAN and 360 eV in the others.", "lab_check": "This method missed its lab check. The main method differed from 11 measured barriers of a metal's own adatom, on faces of Al, Cu, Ir, Rh and W, by 22% on average (9 too high), and gave no value for 1 more. Our limit for passing is 20%. Vacancies, formation energies and compounds' faces are unchecked.", "our_tests": "In r²SCAN, on pure metals, larger slabs moved 47 defects' easiest barriers on average by 5% of their mean size (0.29 eV at most, and 8 by over 10%), their formation energies by 10% (0.22 eV, and 22), and 39 activation energies by 4% (0.28 eV, and 7). Denser k-points moved barriers and activation energies by under 1% on average, and δD's prefactor by up to twofold. Compounds' faces weren't tested so. A search can miss a lower form or route. ", "about": "As this defect travels it carries 1 Si atom with it. A migration barrier is the highest saddle of the lowest route found on which the defect advances without end, over the lowest form that has the same atoms, which needn't lie on that route. How much it carries depends on its number too, so the activation energy adds its formation energy, with atoms taken from or given to the bulk. That is an effective energy at 300 °C, with the chemical potentials that the bulk's single defects set at the exact composition. δD is its number per area in equilibrium, with its vibrations' entropy, times its diffusion coefficient and an atom's volume, on a terrace with no steps or thermal expansion. Neither δD nor the activation energy is given where it forms for under 0.15 eV in this slab, since a face with so cheap a defect wouldn't stay as it was cut. Rates are from classical harmonic transition-state theory, with the forms in equilibrium with each other, and are poor for barriers under about 0.15 eV. All methods use r²SCAN's vibrations of all the free atoms, in which any mode under 0.6 THz counts as that, but for a saddle's unstable one. Diffusion is that of a walk on the listed hops. A hop with no prefactor of its own takes that of r²SCAN's limiting one, and a form with no vibrations of its own takes the entropy of r²SCAN's lowest. The walk's count of parallel paths can be threefold off. The temperatures stand for a working chip, an accelerated test and the hottest step in making its wiring, at zero pressure. The current's force isn't calculated here. Lengths are in Å, volumes in Å³, charges in e and moments in μB. Bader charges are rough, and are left out where the program found their basins unstable.", "search": {"about": "The potential tried the extra atom's hops, alone and in exchange with a neighbour. The defect could have at most two further misplaced atoms or empty sites, within about 5 Å, and no deeper than 1.6 Å. That width left out its displaced neighbours. A second search, from another seed, went on from the first. It sought no saddle over 7 eV. r²SCAN screened the likely hops by single points, and refined the lowest routes by climbing-image elastic bands.", "on the potential": {"forms": 7, "elastic bands": 131}, "in r²SCAN": {"single points": 11, "relaxations": 4, "elastic bands": 4}}, "supercell": [[7.5422, -6.8676, 0.0], [7.5422, 6.8676, 0.0], [0.0, 0.0, 24.0]], "top layers of the clean face, in r²SCAN": {"Si": {"mean Bader charge": -1.33}, "Hf": {"mean Bader charge": 1.39}}, "forms, with energies over each method's lowest": [{"form": 1, "energy, eV": {"r²SCAN": 0.0, "PBEsol": 0.0, "RPBE": 0.0}, "in r²SCAN": {"parts": [{"part": "Si adatom", "height over the top": 0.73, "straight beneath": "Hf, 4.6 down", "neighbours": {"Si": "1 at 2.28, 1 at 2.60", "Hf": "2 at 2.99, 2 at 3.01"}, "Bader charge": -0.45}], "structure": {"elements, in order": "Si12Hf12Si21Hf20", "positions": [[10.3705, -3.1385, 6.5697], [2.8283, 0.2953, 7.728], [8.485, -0.2953, 9.1828], [6.5994, 3.7291, 6.5697], [6.5994, 0.2953, 7.728], [12.2561, -0.2953, 9.1828], [10.3705, 3.7291, 6.5697], [10.3705, 0.2953, 7.728], [0.9428, -0.2953, 9.1828], [6.5994, -3.1385, 6.5697], [14.1416, 0.2953, 7.728], [4.7139, -0.2953, 9.1828], [8.485, -1.2051, 6.5], [8.485, -4.6389, 7.7977], [10.3705, -2.2286, 9.1131], [12.2561, -1.2051, 6.5], [4.7139, 2.2287, 7.7977], [6.5994, 4.639, 9.1131], [8.485, 5.6625, 6.5], [8.485, 2.2287, 7.7977], [2.8283, -2.2286, 9.1131], [4.7139, -1.2051, 6.5], [12.2561, 2.2287, 7.7977], [6.5994, -2.2286, 9.1131], [8.4849, -3.7482, 10.3394], [10.3786, -3.1397, 11.8106], [2.8129, 0.2805, 12.9774], [8.4848, -0.2919, 14.1773], [8.4848, -3.5778, 15.7312], [4.7094, 3.1307, 10.3319], [6.6038, 3.7044, 11.7853], [6.5471, 0.2575, 12.9247], [12.3073, -0.306, 14.5449], [4.7912, 3.1295, 15.6219], [8.4849, 3.1284, 10.3226], [10.3661, 3.7044, 11.7853], [10.4227, 0.2575, 12.9246], [0.9424, -0.2723, 14.5877], [8.4846, 3.0917, 15.5898], [4.7183, -3.7369, 10.3319], [6.5912, -3.1397, 11.8106], [14.157, 0.2805, 12.9773], [4.6621, -0.3063, 14.5452], [4.636, -3.738, 15.622], [0.9427, 5.8188, 16.3305], [2.828, 1.2012, 10.3974], [8.485, -1.2421, 11.6906], [8.485, -4.6264, 13.0418], [10.4162, -2.2448, 14.3901], [2.8255, 1.4448, 15.4968], [6.5942, 1.2042, 10.3837], [12.2889, -1.2317, 11.7561], [4.7092, 2.1878, 12.9926], [6.6349, 4.5554, 14.3367], [6.6666, 1.2117, 15.5219], [10.3756, 1.2042, 10.3836], [8.4849, 5.6474, 11.7686], [8.485, 2.1718, 12.9634], [2.7923, -2.3123, 14.3366], [10.3027, 1.2117, 15.5219], [6.5997, -5.6664, 10.3974], [4.6811, -1.2317, 11.7562], [12.2607, 2.1878, 12.9925], [6.5534, -2.2448, 14.3901], [6.6016, -5.4226, 15.4968]]}}}, {"form": 2, "energy, eV": {"r²SCAN": 0.88, "PBEsol": 0.86, "RPBE": 0.73}, "in r²SCAN": {"parts": [{"part": "Si adatom", "height over the top": 1.38, "straight beneath": "Si, 5.2 down", "neighbours": {"Si": "2 at 2.38", "Hf": "1 at 2.73, 1 at 2.82"}}]}}, {"form": 3, "energy, eV": {"r²SCAN": 1.11, "PBEsol": 1.14, "RPBE": 0.93}, "in r²SCAN": {"parts": [{"part": "Si adatom", "height over the top": 1.38, "straight beneath": "no atom", "neighbours": {"Si": "1 at 2.56, 1 at 2.64", "Hf": "2 at 2.60"}}]}}, {"form": 4, "energy, eV": {"r²SCAN": 1.33, "PBEsol": 1.24, "RPBE": 1.11}, "in r²SCAN": {"parts": [{"part": "Si adatom", "height over the top": 0.8, "straight beneath": "no atom", "neighbours": {"Hf": "1 at 2.57, 1 at 2.60", "Si": "2 at 2.58"}}]}}], "hops, with energies likewise": [{"hop": 1, "from form": 1, "to form": 3, "moves": ["Si goes 1.98 Å"], "saddle, eV": {"r²SCAN": 1.1, "PBEsol": 1.13, "RPBE": 0.93}}, {"hop": 2, "from form": 4, "to form": 1, "moves": ["Si goes 1.9 Å"], "saddle, eV": {"r²SCAN": 1.38, "PBEsol": 1.26, "RPBE": 1.16}, "r²SCAN Vineyard prefactor from form 1, THz": 9.5}, {"hop": 3, "from form": 2, "to form": 1, "moves": ["Si goes 2.95 Å"], "saddle, eV": {"r²SCAN": 1.6, "PBEsol": 1.5, "RPBE": 1.39}}, {"hop": 4, "from form": 3, "to form": 2, "moves": ["Si goes 3.39 Å"], "saddle, eV": {"r²SCAN": 1.93, "PBEsol": 1.95, "RPBE": 1.67}, "r²SCAN Vineyard prefactor from form 1, THz": 11.0}], "directions": {"along [010]": {"the hops in one period of r²SCAN's route, each in some orientation and sense": [2, 2], "limiting hop": {"r²SCAN": 2, "PBEsol": 2, "RPBE": 2}, "migration barrier, eV": {"r²SCAN": 1.38, "PBEsol": 1.26, "RPBE": 1.16, "spread": "0.21 eV, or 17% of their mean size"}, "rates": {"r²SCAN unstable mode, i THz": 3.3, "r²SCAN Vineyard prefactor from form 1, in the fixed cell, THz": 9.5, "log10 of the passages over one such saddle each way, per second, over the number of defects in the lowest form": {"100 °C": {"r²SCAN": -5.6, "PBEsol": -4.0, "RPBE": -2.7, "spread": 2.9}, "300 °C": {"r²SCAN": 0.9, "PBEsol": 1.9, "RPBE": 2.8, "spread": 1.9}, "400 °C": {"r²SCAN": 2.7, "PBEsol": 3.6, "RPBE": 4.3, "spread": 1.6}}}, "log10 of the defect's own diffusion coefficient at 300 °C, in cm²/s": {"r²SCAN": -14.3, "PBEsol": -13.2, "RPBE": -12.4}, "limiting saddle, in r²SCAN": {"moving atoms": [{"element": "Si", "off the straight line": 0.07, "neighbours": {"Si": "1 at 2.49, 1 at 2.94", "Hf": "1 at 2.60, 1 at 2.62"}, "Bader charge": -0.49}], "structure": {"elements, in order": "Si12Hf12Si21Hf20", "positions": [[10.3705, -3.1385, 6.5697], [2.8283, 0.2953, 7.728], [8.485, -0.2953, 9.1828], [6.5994, 3.7291, 6.5697], [6.5994, 0.2953, 7.728], [12.2561, -0.2953, 9.1828], [10.3705, 3.7291, 6.5697], [10.3705, 0.2953, 7.728], [0.9428, -0.2953, 9.1828], [6.5994, -3.1385, 6.5697], [14.1416, 0.2953, 7.728], [4.7139, -0.2953, 9.1828], [8.485, -1.2051, 6.5], [8.485, -4.6389, 7.7977], [10.3705, -2.2286, 9.1131], [12.2561, -1.2051, 6.5], [4.7139, 2.2287, 7.7977], [6.5994, 4.639, 9.1131], [8.485, 5.6625, 6.5], [8.485, 2.2287, 7.7977], [2.8283, -2.2286, 9.1131], [4.7139, -1.2051, 6.5], [12.2561, 2.2287, 7.7977], [6.5994, -2.2286, 9.1131], [8.483, -3.7395, 10.3241], [10.374, -3.1649, 11.7665], [2.828, 0.2659, 12.9566], [8.4975, -0.296, 14.5356], [8.4886, -3.6993, 15.6337], [4.7147, 3.1295, 10.3219], [6.5994, 3.7146, 11.777], [6.5946, 0.2711, 12.9569], [12.2262, -0.3157, 14.6674], [4.7081, 3.1642, 15.6186], [8.4855, 3.1256, 10.3278], [10.3683, 3.7126, 11.7848], [10.3847, 0.2896, 12.9742], [0.9218, -0.2958, 14.5456], [8.4426, 3.263, 15.6108], [4.713, -3.7414, 10.3292], [6.6033, -3.149, 11.7759], [14.1284, 0.2739, 12.9795], [4.7316, -0.2975, 14.5518], [4.7419, -3.6132, 15.6209], [2.4298, 5.9738, 16.4568], [2.8263, 1.1982, 10.3843], [8.4985, -1.2241, 11.7753], [8.4811, -4.6798, 12.9877], [10.3774, -2.3343, 14.307], [2.8296, 1.366, 15.4764], [6.5966, 1.2028, 10.3894], [12.2539, -1.2227, 11.7746], [4.7208, 2.1785, 12.9804], [6.5625, 4.5972, 14.3068], [6.6213, 1.4023, 15.4959], [10.3705, 1.1996, 10.3989], [8.4793, 5.648, 11.7605], [8.4775, 2.1882, 12.9994], [2.8269, -2.2687, 14.3146], [10.357, 1.5025, 15.5306], [6.5991, -5.6684, 10.3968], [4.7159, -1.2252, 11.7604], [12.2708, 2.2049, 12.9989], [6.6133, -2.2733, 14.3075], [6.5779, -5.4614, 15.4959]]}}}, "across [010]": {"the hops in one period of r²SCAN's route, each in some orientation and sense": [4, 3, 1], "limiting hop": {"r²SCAN": 4, "PBEsol": 4, "RPBE": 4}, "migration barrier, eV": {"r²SCAN": 1.93, "PBEsol": 1.95, "RPBE": 1.67, "spread": "0.29 eV, or 16% of their mean size"}, "rates": {"r²SCAN unstable mode, i THz": 3.3, "r²SCAN Vineyard prefactor from form 1, in the fixed cell, THz": 11.0, "log10 of the passages over one such saddle each way, per second, over the number of defects in the lowest form": {"100 °C": {"r²SCAN": -13.0, "PBEsol": -13.3, "RPBE": -9.4, "spread": 3.9}, "300 °C": {"r²SCAN": -3.9, "PBEsol": -4.1, "RPBE": -1.6, "spread": 2.5}, "400 °C": {"r²SCAN": -1.4, "PBEsol": -1.6, "RPBE": 0.6, "spread": 2.2}}}, "log10 of the defect's own diffusion coefficient at 300 °C, in cm²/s": {"r²SCAN": -17.9, "PBEsol": -18.2, "RPBE": -15.6}, "limiting saddle, in r²SCAN": {"moving atoms": [{"element": "Si", "off the straight line": 0.71, "neighbours": {"Si": "1 at 2.28", "Hf": "1 at 2.64"}, "Bader charge": -0.25}], "structure": {"elements, in order": "Si12Hf12Si21Hf20", "positions": [[10.3705, -3.1385, 6.5697], [2.8283, 0.2953, 7.728], [8.485, -0.2953, 9.1828], [6.5994, 3.7291, 6.5697], [6.5994, 0.2953, 7.728], [12.2561, -0.2953, 9.1828], [10.3705, 3.7291, 6.5697], [10.3705, 0.2953, 7.728], [0.9428, -0.2953, 9.1828], [6.5994, -3.1385, 6.5697], [14.1416, 0.2953, 7.728], [4.7139, -0.2953, 9.1828], [8.485, -1.2051, 6.5], [8.485, -4.6389, 7.7977], [10.3705, -2.2286, 9.1131], [12.2561, -1.2051, 6.5], [4.7139, 2.2287, 7.7977], [6.5994, 4.639, 9.1131], [8.485, 5.6625, 6.5], [8.485, 2.2287, 7.7977], [2.8283, -2.2286, 9.1131], [4.7139, -1.2051, 6.5], [12.2561, 2.2287, 7.7977], [6.5994, -2.2286, 9.1131], [8.4863, -3.7399, 10.326], [10.3706, -3.1565, 11.7858], [2.826, 0.2829, 12.9825], [8.4764, -0.3269, 14.579], [4.7156, 3.1283, 10.3248], [6.6047, 3.7131, 11.7788], [6.6035, 0.2654, 12.9602], [12.2672, -0.2859, 14.5662], [4.7274, 3.1754, 15.6022], [8.4865, 3.1272, 10.3245], [10.3664, 3.7147, 11.7811], [10.3703, 0.2625, 12.9668], [0.9326, -0.3097, 14.5449], [8.484, 3.1834, 15.598], [4.7115, -3.7392, 10.3236], [6.5957, -3.1602, 11.7709], [14.1343, 0.2688, 12.9759], [4.7046, -0.2941, 14.5429], [4.7111, -3.6971, 15.5929], [8.4239, -3.5877, 15.5358], [9.2116, -4.2493, 17.5706], [2.8295, 1.2011, 10.3891], [8.4863, -1.2303, 11.7598], [8.4758, -4.6642, 13.0038], [10.3982, -2.2665, 14.3082], [2.7961, 1.3825, 15.5309], [6.5995, 1.2013, 10.3867], [12.2582, -1.2287, 11.7655], [4.7275, 2.1943, 12.9799], [6.5924, 4.5765, 14.3167], [6.5982, 1.3916, 15.4796], [10.3728, 1.2005, 10.3901], [8.4849, 5.6454, 11.7627], [8.4867, 2.1774, 12.9836], [2.8263, -2.2891, 14.3225], [10.3587, 1.3871, 15.4892], [6.5975, -5.6671, 10.3872], [4.7078, -1.2272, 11.7651], [12.2506, 2.1833, 12.9782], [6.5454, -2.2647, 14.2743], [6.6252, -5.47, 15.527]]}}}}, "for reference, copper's adatom on (111), calculated alike": {"migration barrier, eV": {"r²SCAN": 0.05, "PBEsol": 0.05, "RPBE": 0.05}, "activation energy, with its formation, eV": {"r²SCAN": 0.94, "PBEsol": 0.99, "RPBE": 0.75}}, "doubts": ["Some of these results are doubtful; see the notes after them."], "notes_on_the_results": {"doubts": ["In r²SCAN the Si adatom on (001) forms for under 0.15 eV, so in equilibrium this face wouldn't stay as it was cut."]}, "run_times": ["r²SCAN relaxation of the crystal, and its stresses in each functional, in the DFT code (8 atoms): 178 s on 16 vCPUs (Intel Xeon).", "r²SCAN relaxation of the clean face in the DFT code (16 atoms): 35 s on 16 vCPUs (Intel Xeon).", "r²SCAN relaxation (64 atoms): 8 s on one H100.", "r²SCAN single point, with a search for lower electronic states, in the DFT code, 9 runs (64 to 65 atoms): 20 to 25 s each on one H100.", "PBEsol single point, with a search for lower electronic states, in the DFT code (64 atoms): 150 s on 16 vCPUs (Intel Xeon).", "RPBE single point, with a search for lower electronic states, in the DFT code (64 atoms): 311 s on 16 vCPUs (Intel Xeon).", "r²SCAN vibrations in the DFT code (64 atoms): 1,692 s on 16 vCPUs (Intel Xeon).", "search for forms and paths on a learned potential, 2 runs (65 atoms): 538 to 682 s each on 16 vCPUs (AMD EPYC, Intel Xeon).", "r²SCAN single points on proposed structures in the DFT code, 3 runs (65 atoms): 7 to 14 s each on one H100.", "r²SCAN relaxation, 4 runs (65 atoms): 46 to 253 s each on 16 vCPUs (AMD EPYC, Intel Xeon).", "r²SCAN climbing-image elastic band in the DFT code, 4 runs (65 atoms): 25 to 31 s each on one H100.", "PBEsol single point, with a search for lower electronic states, in the DFT code, 8 runs (65 atoms): 13 to 24 s each on one H100.", "RPBE single point, with a search for lower electronic states, in the DFT code, 8 runs (65 atoms): 14 to 21 s each on one H100.", "r²SCAN vibrations, for some of the atoms, in the DFT code, 8 runs (65 atoms): 82 to 118 s each on one H100."]}